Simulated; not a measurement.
{"material": "amorphous La₀.₈Ga₀.₂O₁.₅ on GaN", "family": "amorphous insulators on GaN and silicon carbide", "design": {"channel": "GaN", "host": "La", "guest": "Ga", "share": 0.2, "nitrogen": 0}, "what": "one periodic stack of amorphous La₀.₈Ga₀.₂O₁.₅ and GaN(0001), with two interfaces", "formula": "Ga128La32H18N120O69", "method": "Quenched from the melt with the learned potential PET-MAD, and partly relaxed in r²SCAN with the channel's inner planes held. The barriers use this stack's line-up, HSE06 edges for the channel, and dielectric-dependent PBE0 edges for the vibrating glass. The channel is two mirrored halves, whose backs are capped with hydrogen and face each other across a gap.", "check_against_measurements": {"summary": "Barriers for holes were compared with 18 photoemission values from three groups, mostly of simple oxides on GaN. A change of insulator within one group's values was 0.63 eV off, against 1.03 eV for predicting no change, but among the metal oxides alone it was hardly better than predicting no change. Barriers for electrons failed the same check (1.6 eV off, no better than no change), and oxynitrides, the interface's own dipole and the other properties are unchecked.", "properties": {"barrier for holes": {"bar": "missed, with an error in a change of 0.63 eV, where 0.5 was allowed and predicting no change gives 1.03", "least_change_taken_as_resolved": "0.65 eV"}}, "failed": {"barrier for electrons": "an error in a change of 1.63 eV, against a bar of 0.50 and 1.60 for predicting no change"}}, "known_limit": "Against 12 measured cases on GaN and SiC, ten of this method's conduction edges were within about 0.8 eV, as often high as low. MgO's was about 3 eV too low, and that of an oxide of Al and Ti 1.5 eV too high. So a change in the barrier for electrons between insulators was no better than predicting none.", "caveats": ["By our own rule, a cell is partly crystallised if its cations' strongest Bragg peak is over half a perfect crystal's. Glassy ones have 0.15 to 0.4 of it, and some lie between.", "The hybrid's gaps of these glasses can miss those of real films by about 2 eV either way. Silica's is 9.9 eV against a measured 8.9 (Afanas'ev and Stesmans, 2000), and MgO's barriers on GaN are 2.3 eV for holes and 0.1 for electrons, against a measured 1.2 and 2.8 (Supardan and colleagues, 2019)."], "against_photoemission": "This very pair wasn't compared. In the check's La₂O₃ on GaN, the barrier for holes is 0.97 eV below one group's measured value. This design may miss by another amount.", "quench_ps": 13.8, "partly_crystallised": false, "strongest_bragg_peak_of_the_cations": 0.254, "barriers_ev": {"electrons": 1.923, "holes": 0.093}, "r2scan_gap_at_one_k_point_ev": 1.749, "largest_force_left_ev_angstrom": 0.057, "structure_from_learned_potential": {"lattice_angstrom": [[9.567, 5.524, 0.0], [-9.567, 5.524, 0.0], [0.0, 0.0, 47.46]], "sites_fractional": [["Ga", 0.9991, 0.5008, 0.5953], ["Ga", 0.1664, 0.8333, 0.5914], ["Ga", 0.9959, 0.0001, 0.5898], ["Ga", 0.1627, 0.3312, 0.5927], ["Ga", 0.3307, 0.6638, 0.5924], ["Ga", 0.3271, 0.1637, 0.5891], ["Ga", 0.4939, 0.4949, 0.59], ["Ga", 0.6685, 0.8347, 0.5905], ["Ga", 0.4972, 0.9981, 0.5823], ["Ga", 0.6607, 0.333, 0.5926], ["Ga", 0.8318, 0.6671, 0.583], ["Ga", 0.8307, 0.1653, 0.5927], ["N", 0.1637, 0.6647, 0.5787], ["N", 0.3305, 0.998, 0.5761], ["N", 0.1619, 0.1653, 0.5768], ["N", 0.3299, 0.4986, 0.5777], ["N", 0.4992, 0.831, 0.5774], ["N", 0.4975, 0.3309, 0.5768], ["N", 0.6625, 0.6647, 0.5772], ["N", 0.8299, 0.0016, 0.5768], ["N", 0.6651, 0.1685, 0.5783], ["N", 0.8305, 0.4974, 0.579], ["N", 0.0001, 0.8334, 0.5768], ["N", 0.9939, 0.3339, 0.579], ["Ga", 0.1659, 0.6655, 0.5373], ["Ga", 0.3311, 0.9998, 0.5349], ["Ga", 0.1659, 0.1676, 0.5362], ["Ga", 0.3318, 0.4991, 0.5367], ["Ga", 0.4994, 0.8305, 0.5355], ["Ga", 0.5001, 0.3331, 0.5361], ["Ga", 0.6643, 0.6662, 0.5353], ["Ga", 0.8332, 0.001, 0.5362], ["Ga", 0.6693, 0.1692, 0.5359], ["Ga", 0.834, 0.4975, 0.5363], ["Ga", 0.0021, 0.8354, 0.5353], ["Ga", 0.9998, 0.3338, 0.5376], ["N", 0.0, 0.5, 0.523], ["N", 0.1667, 0.8333, 0.523], ["N", 0.0, 0.0, 0.523], ["N", 0.1667, 0.3333, 0.523], ["N", 0.3333, 0.6667, 0.523], ["N", 0.3333, 0.1667, 0.523], ["N", 0.5, 0.5, 0.523], ["N", 0.6667, 0.8333, 0.523], ["N", 0.5, 0.0, 0.523], ["N", 0.6667, 0.3333, 0.523], ["N", 0.8333, 0.6667, 0.523], ["N", 0.8333, 0.1667, 0.523], ["Ga", 0.0, 0.5, 0.4817], ["Ga", 0.1667, 0.8333, 0.4817], ["Ga", 0.0, 0.0, 0.4817], ["Ga", 0.1667, 0.3333, 0.4817], ["Ga", 0.3333, 0.6667, 0.4817], ["Ga", 0.3333, 0.1667, 0.4817], ["Ga", 0.5, 0.5, 0.4817], ["Ga", 0.6667, 0.8333, 0.4817], ["Ga", 0.5, 0.0, 0.4817], ["Ga", 0.6667, 0.3333, 0.4817], ["Ga", 0.8333, 0.6667, 0.4817], ["Ga", 0.8333, 0.1667, 0.4817], ["N", 0.1667, 0.6667, 0.4682], ["N", 0.3333, 1.0, 0.4682], ["N", 0.1667, 0.1667, 0.4682], ["N", 0.3333, 0.5, 0.4682], ["N", 0.5, 0.8333, 0.4682], ["N", 0.5, 0.3333, 0.4682], ["N", 0.6667, 0.6667, 0.4682], ["N", 0.8333, 1.0, 0.4682], ["N", 0.6667, 0.1667, 0.4682], ["N", 0.8333, 0.5, 0.4682], ["N", 0.0, 0.8333, 0.4682], ["N", 1.0, 0.3333, 0.4682], ["Ga", 0.1667, 0.6667, 0.427], ["Ga", 0.3333, 1.0, 0.427], ["Ga", 0.1667, 0.1667, 0.427], ["Ga", 0.3333, 0.5, 0.427], ["Ga", 0.5, 0.8333, 0.427], ["Ga", 0.5, 0.3333, 0.427], ["Ga", 0.6667, 0.6667, 0.427], ["Ga", 0.8333, 1.0, 0.427], ["Ga", 0.6667, 0.1667, 0.427], ["Ga", 0.8333, 0.5, 0.427], ["Ga", 0.0, 0.8333, 0.427], ["Ga", 1.0, 0.3333, 0.427], ["N", 0.0, 0.5, 0.4135], ["N", 0.1667, 0.8333, 0.4135], ["N", 0.0, 0.0, 0.4135], ["N", 0.1667, 0.3333, 0.4135], ["N", 0.3333, 0.6667, 0.4135], ["N", 0.3333, 0.1667, 0.4135], ["N", 0.5, 0.5, 0.4135], ["N", 0.6667, 0.8333, 0.4135], ["N", 0.5, 0.0, 0.4135], ["N", 0.6667, 0.3333, 0.4135], ["N", 0.8333, 0.6667, 0.4135], ["N", 0.8333, 0.1667, 0.4135], ["Ga", 0.0, 0.5, 0.3723], ["Ga", 0.1667, 0.8333, 0.3723], ["Ga", 0.0, 0.0, 0.3723], ["Ga", 0.1667, 0.3333, 0.3723], ["Ga", 0.3333, 0.6667, 0.3723], ["Ga", 0.3333, 0.1667, 0.3723], ["Ga", 0.5, 0.5, 0.3723], ["Ga", 0.6667, 0.8333, 0.3723], ["Ga", 0.5, 0.0, 0.3723], ["Ga", 0.6667, 0.3333, 0.3723], ["Ga", 0.8333, 0.6667, 0.3723], ["Ga", 0.8333, 0.1667, 0.3723], ["N", 0.1667, 0.6667, 0.3588], ["N", 0.3333, 1.0, 0.3588], ["N", 0.1667, 0.1667, 0.3588], ["N", 0.3333, 0.5, 0.3588], ["N", 0.5, 0.8333, 0.3588], ["N", 0.5, 0.3333, 0.3588], ["N", 0.6667, 0.6667, 0.3588], ["N", 0.8333, 1.0, 0.3588], ["N", 0.6667, 0.1667, 0.3588], ["N", 0.8333, 0.5, 0.3588], ["N", 0.0, 0.8333, 0.3588], ["N", 1.0, 0.3333, 0.3588], ["H", 0.3333, 1.0, 0.3373], ["H", 0.1667, 0.1667, 0.3373], ["H", 0.3333, 0.5, 0.3373], ["H", 0.5, 0.8333, 0.3373], ["H", 0.6667, 0.6667, 0.3373], ["H", 0.6667, 0.1667, 0.3373], ["H", 0.8333, 0.5, 0.3373], ["H", 0.0, 0.8333, 0.3373], ["H", 1.0, 0.3333, 0.3373], ["Ga", 0.999, 0.495, 0.9974], ["Ga", 0.1626, 0.8274, 0.9984], ["Ga", 0.0005, 0.9965, 0.0091], ["Ga", 0.1552, 0.3158, 0.9984], ["Ga", 0.332, 0.6644, 0.9977], ["Ga", 0.3361, 0.1583, 0.9988], ["Ga", 0.4959, 0.4959, 0.9983], ["Ga", 0.6683, 0.8364, 0.9977], ["Ga", 0.5069, 0.0007, 0.9991], ["Ga", 0.6709, 0.3354, 0.0], ["Ga", 0.8248, 0.6612, 0.0007], ["Ga", 0.8344, 0.1644, 0.0133], ["N", 0.1638, 0.6618, 0.0122], ["N", 0.334, 0.9917, 0.0128], ["N", 0.1705, 0.1613, 0.0143], ["N", 0.324, 0.4904, 0.0113], ["N", 0.5005, 0.8309, 0.0126], ["N", 0.4998, 0.3298, 0.0126], ["N", 0.6598, 0.6658, 0.0132], ["N", 0.8338, 0.9962, 0.016], ["N", 0.6673, 0.1665, 0.0151], ["N", 0.8364, 0.4999, 0.0136], ["N", 0.9968, 0.8275, 0.0138], ["N", 0.0017, 0.3326, 0.0146], ["Ga", 0.167, 0.6662, 0.0537], ["Ga", 0.3331, 0.9985, 0.0541], ["Ga", 0.1701, 0.169, 0.0557], ["Ga", 0.3331, 0.4999, 0.0534], ["Ga", 0.4995, 0.8325, 0.0538], ["Ga", 0.4999, 0.3336, 0.054], ["Ga", 0.665, 0.6661, 0.0542], ["Ga", 0.8314, 0.9958, 0.0577], ["Ga", 0.6623, 0.1667, 0.0565], ["Ga", 0.8343, 0.4997, 0.0545], ["Ga", 0.0001, 0.8296, 0.0557], ["Ga", 0.0049, 0.3385, 0.0561], ["N", 0.0, 0.5, 0.0682], ["N", 0.1667, 0.8333, 0.0682], ["N", 0.0, 0.0, 0.0682], ["N", 0.1667, 0.3333, 0.0682], ["N", 0.3333, 0.6667, 0.0682], ["N", 0.3333, 0.1667, 0.0682], ["N", 0.5, 0.5, 0.0682], ["N", 0.6667, 0.8333, 0.0682], ["N", 0.5, 0.0, 0.0682], ["N", 0.6667, 0.3333, 0.0682], ["N", 0.8333, 0.6667, 0.0682], ["N", 0.8333, 0.1667, 0.0682], ["Ga", 0.0, 0.5, 0.1094], ["Ga", 0.1667, 0.8333, 0.1094], ["Ga", 0.0, 0.0, 0.1094], ["Ga", 0.1667, 0.3333, 0.1094], ["Ga", 0.3333, 0.6667, 0.1094], ["Ga", 0.3333, 0.1667, 0.1094], ["Ga", 0.5, 0.5, 0.1094], ["Ga", 0.6667, 0.8333, 0.1094], ["Ga", 0.5, 0.0, 0.1094], ["Ga", 0.6667, 0.3333, 0.1094], ["Ga", 0.8333, 0.6667, 0.1094], ["Ga", 0.8333, 0.1667, 0.1094], ["N", 0.1667, 0.6667, 0.1229], ["N", 0.3333, 1.0, 0.1229], ["N", 0.1667, 0.1667, 0.1229], ["N", 0.3333, 0.5, 0.1229], ["N", 0.5, 0.8333, 0.1229], ["N", 0.5, 0.3333, 0.1229], ["N", 0.6667, 0.6667, 0.1229], ["N", 0.8333, 1.0, 0.1229], ["N", 0.6667, 0.1667, 0.1229], ["N", 0.8333, 0.5, 0.1229], ["N", 0.0, 0.8333, 0.1229], ["N", 1.0, 0.3333, 0.1229], ["Ga", 0.1667, 0.6667, 0.1642], ["Ga", 0.3333, 1.0, 0.1642], ["Ga", 0.1667, 0.1667, 0.1642], ["Ga", 0.3333, 0.5, 0.1642], ["Ga", 0.5, 0.8333, 0.1642], ["Ga", 0.5, 0.3333, 0.1642], ["Ga", 0.6667, 0.6667, 0.1642], ["Ga", 0.8333, 1.0, 0.1642], ["Ga", 0.6667, 0.1667, 0.1642], ["Ga", 0.8333, 0.5, 0.1642], ["Ga", 0.0, 0.8333, 0.1642], ["Ga", 1.0, 0.3333, 0.1642], ["N", 0.0, 0.5, 0.1777], ["N", 0.1667, 0.8333, 0.1777], ["N", 0.0, 0.0, 0.1777], ["N", 0.1667, 0.3333, 0.1777], ["N", 0.3333, 0.6667, 0.1777], ["N", 0.3333, 0.1667, 0.1777], ["N", 0.5, 0.5, 0.1777], ["N", 0.6667, 0.8333, 0.1777], ["N", 0.5, 0.0, 0.1777], ["N", 0.6667, 0.3333, 0.1777], ["N", 0.8333, 0.6667, 0.1777], ["N", 0.8333, 0.1667, 0.1777], ["Ga", 0.0, 0.5, 0.2189], ["Ga", 0.1667, 0.8333, 0.2189], ["Ga", 0.0, 0.0, 0.2189], ["Ga", 0.1667, 0.3333, 0.2189], ["Ga", 0.3333, 0.6667, 0.2189], ["Ga", 0.3333, 0.1667, 0.2189], ["Ga", 0.5, 0.5, 0.2189], ["Ga", 0.6667, 0.8333, 0.2189], ["Ga", 0.5, 0.0, 0.2189], ["Ga", 0.6667, 0.3333, 0.2189], ["Ga", 0.8333, 0.6667, 0.2189], ["Ga", 0.8333, 0.1667, 0.2189], ["N", 0.1667, 0.6667, 0.2324], ["N", 0.3333, 1.0, 0.2324], ["N", 0.1667, 0.1667, 0.2324], ["N", 0.3333, 0.5, 0.2324], ["N", 0.5, 0.8333, 0.2324], ["N", 0.5, 0.3333, 0.2324], ["N", 0.6667, 0.6667, 0.2324], ["N", 0.8333, 1.0, 0.2324], ["N", 0.6667, 0.1667, 0.2324], ["N", 0.8333, 0.5, 0.2324], ["N", 0.0, 0.8333, 0.2324], ["N", 1.0, 0.3333, 0.2324], ["H", 0.3333, 1.0, 0.2539], ["H", 0.1667, 0.1667, 0.2539], ["H", 0.3333, 0.5, 0.2539], ["H", 0.5, 0.8333, 0.2539], ["H", 0.6667, 0.6667, 0.2539], ["H", 0.6667, 0.1667, 0.2539], ["H", 0.8333, 0.5, 0.2539], ["H", 0.0, 0.8333, 0.2539], ["H", 1.0, 0.3333, 0.2539], ["La", 0.2043, 0.7156, 0.6607], ["La", 0.6422, 0.8559, 0.826], ["O", 0.4644, 0.5501, 0.9035], ["O", 0.4653, 0.2959, 0.8309], ["O", 0.9468, 0.0709, 0.6767], ["O", 0.4453, 0.2444, 0.6785], ["La", 0.0213, 0.7559, 0.7284], ["O", 0.6221, 0.0391, 0.8475], ["O", 0.906, 0.8304, 0.9155], ["O", 0.9976, 0.764, 0.6771], ["Ga", 0.094, 0.2697, 0.8711], ["O", 0.3269, 0.1587, 0.6273], ["O", 0.6413, 0.3256, 0.6317], ["La", 0.2882, 0.2616, 0.7125], ["O", 0.2915, 0.256, 0.913], ["La", 0.8001, 0.2034, 0.9484], ["O", 0.9922, 0.5142, 0.6341], ["O", 0.8833, 0.9179, 0.8239], ["O", 0.4618, 0.9468, 0.7842], ["La", 0.52, 0.6599, 0.66], ["La", 0.1318, 0.996, 0.6609], ["O", 0.7744, 0.3036, 0.6869], ["La", 0.8974, 0.2568, 0.807], ["La", 0.832, 0.993, 0.7198], ["La", 0.3594, 0.5956, 0.8668], ["O", 0.8235, 0.6067, 0.8443], ["O", 0.6498, 0.5854, 0.6882], ["La", 0.0154, 0.328, 0.6639], ["O", 0.0147, 0.5177, 0.8165], ["O", 0.0955, 0.2294, 0.7948], ["O", 0.9694, 0.9786, 0.6275], ["O", 0.4681, 0.292, 0.7431], ["O", 0.1818, 0.8606, 0.629], ["La", 0.212, 0.5626, 0.7272], ["O", 0.3969, 0.9431, 0.6887], ["O", 0.1843, 0.0022, 0.7142], ["O", 0.6037, 0.5446, 0.7861], ["O", 0.4854, 0.489, 0.9596], ["Ga", 0.2302, 0.8372, 0.8766], ["O", 0.8053, 0.6538, 0.9629], ["O", 0.7119, 0.2868, 0.7862], ["O", 0.5152, 0.2091, 0.8868], ["O", 0.3341, 0.6747, 0.9588], ["La", 0.5126, 0.3139, 0.933], ["Ga", 0.822, 0.9898, 0.6465], ["O", 0.279, 0.0881, 0.7846], ["La", 0.355, 0.8806, 0.9368], ["O", 0.7761, 0.2235, 0.9043], ["La", 0.7558, 0.3158, 0.7379], ["La", 0.5203, 0.1341, 0.8166], ["O", 0.135, 0.4323, 0.8926], ["O", 0.7645, 0.0132, 0.7793], ["O", 0.6545, 0.9305, 0.6796], ["La", 0.3689, 0.3392, 0.7922], ["La", 0.2635, 0.4531, 0.9349], ["O", 0.2637, 0.9213, 0.8414], ["La", 0.3663, 0.0347, 0.7433], ["Ga", 0.66, 0.1799, 0.8741], ["O", 0.8494, 0.8208, 0.7403], ["La", 0.8221, 0.5327, 0.6715], ["O", 0.2657, 0.3499, 0.8514], ["La", 0.5919, 0.1271, 0.6654], ["Ga", 0.0948, 0.2863, 0.7587], ["O", 0.7271, 0.3233, 0.8468], ["La", 0.6683, 0.7051, 0.9316], ["La", 0.8193, 0.5511, 0.7984], ["O", 0.5588, 0.8011, 0.7369], ["O", 0.7253, 0.5164, 0.907], ["La", 0.9447, 0.6273, 0.9328], ["O", 0.5507, 0.0313, 0.9612], ["O", 0.5, 0.4821, 0.6288], ["O", 0.3743, 0.6883, 0.6921], ["O", 0.6069, 0.0589, 0.7301], ["O", 0.7153, 0.8899, 0.9613], ["O", 0.3275, 0.1333, 0.9608], ["La", 0.9473, 0.4708, 0.865], ["O", 0.0561, 0.0906, 0.8814], ["O", 0.3493, 0.6783, 0.6304], ["La", 0.9122, 0.8287, 0.867], ["O", 0.0469, 0.5615, 0.6967], ["O", 0.227, 0.7687, 0.7488], ["O", 0.0469, 0.699, 0.8824], ["O", 0.9495, 0.2611, 0.8513], ["La", 0.6122, 0.4782, 0.8651], ["La", 0.6292, 0.6008, 0.7389], ["O", 0.1457, 0.3246, 0.6301], ["O", 0.0514, 0.1315, 0.7386], ["O", 0.238, 0.9673, 0.9031], ["O", 0.8063, 0.5413, 0.7378], ["O", 0.6824, 0.8291, 0.6288], ["O", 0.9854, 0.4582, 0.9593], ["O", 0.1993, 0.3907, 0.6939], ["O", 0.1403, 0.8208, 0.9597], ["O", 0.0991, 0.2489, 0.9618], ["O", 0.0137, 0.7602, 0.7837], ["Ga", 0.5014, 0.8696, 0.7047], ["O", 0.7992, 0.1368, 0.6317], ["La", 0.2931, 0.1557, 0.8681], ["La", 0.2224, 0.7532, 0.8019], ["La", 0.014, 0.977, 0.7849], ["O", 0.341, 0.7737, 0.8919], ["O", 0.9818, 0.3604, 0.7532], ["O", 0.3916, 0.7024, 0.8227], ["La", 0.1151, 0.0481, 0.9328], ["Ga", 0.5964, 0.9479, 0.762], ["Ga", 0.4695, 0.316, 0.6434], ["O", 0.6902, 0.3233, 0.962], ["O", 0.284, 0.4168, 0.7517], ["O", 0.6511, 0.7238, 0.8618]]}, "structure_after_r2scan": {"lattice_angstrom": [[9.567, 5.524, 0.0], [-9.567, 5.524, 0.0], [0.0, 0.0, 47.46]], "sites_fractional": [["Ga", 0.005, 0.5054, 0.5958], ["Ga", 0.169, 0.8361, 0.5915], ["Ga", 0.9963, 1.0, 0.5907], ["Ga", 0.1663, 0.3319, 0.5925], ["Ga", 0.3324, 0.6652, 0.5925], ["Ga", 0.3313, 0.1661, 0.5907], ["Ga", 0.4979, 0.4978, 0.5899], ["Ga", 0.671, 0.8383, 0.5914], ["Ga", 0.4997, 0.9996, 0.5833], ["Ga", 0.6669, 0.3355, 0.591], ["Ga", 0.8342, 0.6689, 0.5841], ["Ga", 0.8357, 0.1687, 0.5928], ["N", 0.1674, 0.6684, 0.5784], ["N", 0.3343, 0.0019, 0.5763], ["N", 0.1648, 0.1642, 0.5773], ["N", 0.3331, 0.5003, 0.5776], ["N", 0.501, 0.8325, 0.5773], ["N", 0.5001, 0.3325, 0.5767], ["N", 0.6661, 0.6684, 0.5772], ["N", 0.8327, 0.0038, 0.5767], ["N", 0.6685, 0.1689, 0.5778], ["N", 0.8362, 0.5013, 0.5784], ["N", 0.0017, 0.8348, 0.5768], ["N", 0.9987, 0.3373, 0.579], ["Ga", 0.1663, 0.666, 0.5375], ["Ga", 0.3318, 0.0005, 0.5355], ["Ga", 0.1664, 0.1671, 0.5368], ["Ga", 0.3322, 0.4995, 0.5369], ["Ga", 0.4996, 0.8308, 0.536], ["Ga", 0.4997, 0.3329, 0.5363], ["Ga", 0.665, 0.6668, 0.5358], ["Ga", 0.8335, 0.0012, 0.5365], ["Ga", 0.6693, 0.1686, 0.5361], ["Ga", 0.835, 0.4987, 0.5365], ["Ga", 0.002, 0.8355, 0.5357], ["Ga", 0.0003, 0.3345, 0.5379], ["N", 0.0, 0.5, 0.523], ["N", 0.1667, 0.8333, 0.523], ["N", 0.0, 0.0, 0.523], ["N", 0.1667, 0.3333, 0.523], ["N", 0.3333, 0.6667, 0.523], ["N", 0.3333, 0.1667, 0.523], ["N", 0.5, 0.5, 0.523], ["N", 0.6667, 0.8333, 0.523], ["N", 0.5, 0.0, 0.523], ["N", 0.6667, 0.3333, 0.523], ["N", 0.8333, 0.6667, 0.523], ["N", 0.8333, 0.1667, 0.523], ["Ga", 0.0, 0.5, 0.4817], ["Ga", 0.1667, 0.8333, 0.4817], ["Ga", 0.0, 0.0, 0.4817], ["Ga", 0.1667, 0.3333, 0.4817], ["Ga", 0.3333, 0.6667, 0.4817], ["Ga", 0.3333, 0.1667, 0.4817], ["Ga", 0.5, 0.5, 0.4817], ["Ga", 0.6667, 0.8333, 0.4817], ["Ga", 0.5, 0.0, 0.4817], ["Ga", 0.6667, 0.3333, 0.4817], ["Ga", 0.8333, 0.6667, 0.4817], ["Ga", 0.8333, 0.1667, 0.4817], ["N", 0.1667, 0.6667, 0.4682], ["N", 0.3333, 1.0, 0.4682], ["N", 0.1667, 0.1667, 0.4682], ["N", 0.3333, 0.5, 0.4682], ["N", 0.5, 0.8333, 0.4682], ["N", 0.5, 0.3333, 0.4682], ["N", 0.6667, 0.6667, 0.4682], ["N", 0.8333, 1.0, 0.4682], ["N", 0.6667, 0.1667, 0.4682], ["N", 0.8333, 0.5, 0.4682], ["N", 0.0, 0.8333, 0.4682], ["N", 1.0, 0.3333, 0.4682], ["Ga", 0.1667, 0.6667, 0.427], ["Ga", 0.3333, 1.0, 0.427], ["Ga", 0.1667, 0.1667, 0.427], ["Ga", 0.3333, 0.5, 0.427], ["Ga", 0.5, 0.8333, 0.427], ["Ga", 0.5, 0.3333, 0.427], ["Ga", 0.6667, 0.6667, 0.427], ["Ga", 0.8333, 1.0, 0.427], ["Ga", 0.6667, 0.1667, 0.427], ["Ga", 0.8333, 0.5, 0.427], ["Ga", 0.0, 0.8333, 0.427], ["Ga", 1.0, 0.3333, 0.427], ["N", 0.0, 0.5, 0.4135], ["N", 0.1667, 0.8333, 0.4135], ["N", 0.0, 0.0, 0.4135], ["N", 0.1667, 0.3333, 0.4135], ["N", 0.3333, 0.6667, 0.4135], ["N", 0.3333, 0.1667, 0.4135], ["N", 0.5, 0.5, 0.4135], ["N", 0.6667, 0.8333, 0.4135], ["N", 0.5, 0.0, 0.4135], ["N", 0.6667, 0.3333, 0.4135], ["N", 0.8333, 0.6667, 0.4135], ["N", 0.8333, 0.1667, 0.4135], ["Ga", 0.0, 0.5, 0.3723], ["Ga", 0.1667, 0.8333, 0.3723], ["Ga", 0.0, 0.0, 0.3723], ["Ga", 0.1667, 0.3333, 0.3723], ["Ga", 0.3333, 0.6667, 0.3723], ["Ga", 0.3333, 0.1667, 0.3723], ["Ga", 0.5, 0.5, 0.3723], ["Ga", 0.6667, 0.8333, 0.3723], ["Ga", 0.5, 0.0, 0.3723], ["Ga", 0.6667, 0.3333, 0.3723], ["Ga", 0.8333, 0.6667, 0.3723], ["Ga", 0.8333, 0.1667, 0.3723], ["N", 0.1667, 0.6667, 0.3588], ["N", 0.3333, 1.0, 0.3588], ["N", 0.1667, 0.1667, 0.3588], ["N", 0.3333, 0.5, 0.3588], ["N", 0.5, 0.8333, 0.3588], ["N", 0.5, 0.3333, 0.3588], ["N", 0.6667, 0.6667, 0.3588], ["N", 0.8333, 1.0, 0.3588], ["N", 0.6667, 0.1667, 0.3588], ["N", 0.8333, 0.5, 0.3588], ["N", 0.0, 0.8333, 0.3588], ["N", 1.0, 0.3333, 0.3588], ["H", 0.3333, 1.0, 0.3373], ["H", 0.1667, 0.1667, 0.3373], ["H", 0.3333, 0.5, 0.3373], ["H", 0.5, 0.8333, 0.3373], ["H", 0.6667, 0.6667, 0.3373], ["H", 0.6667, 0.1667, 0.3373], ["H", 0.8333, 0.5, 0.3373], ["H", 0.0, 0.8333, 0.3373], ["H", 1.0, 0.3333, 0.3373], ["Ga", 0.0012, 0.4996, 0.998], ["Ga", 0.1647, 0.8313, 0.9986], ["Ga", 0.001, 0.9995, 0.0076], ["Ga", 0.1563, 0.3198, 0.9979], ["Ga", 0.3337, 0.6688, 0.9978], ["Ga", 0.3374, 0.1618, 0.9988], ["Ga", 0.4978, 0.5006, 0.9983], ["Ga", 0.6693, 0.8394, 0.9979], ["Ga", 0.5092, 0.0048, 0.9987], ["Ga", 0.6732, 0.3391, 0.0001], ["Ga", 0.8261, 0.6658, 0.0011], ["Ga", 0.8348, 0.1657, 0.0121], ["N", 0.1658, 0.6656, 0.0128], ["N", 0.3361, 0.9955, 0.013], ["N", 0.1709, 0.1645, 0.0141], ["N", 0.3248, 0.4938, 0.0114], ["N", 0.5022, 0.835, 0.0129], ["N", 0.5019, 0.3337, 0.0127], ["N", 0.6606, 0.6691, 0.0137], ["N", 0.8352, 0.9989, 0.0163], ["N", 0.669, 0.1698, 0.0152], ["N", 0.838, 0.5041, 0.014], ["N", 0.9989, 0.8318, 0.0141], ["N", 0.0018, 0.3345, 0.0146], ["Ga", 0.1672, 0.6667, 0.0536], ["Ga", 0.3335, 0.9989, 0.0538], ["Ga", 0.1698, 0.1689, 0.0552], ["Ga", 0.3328, 0.5001, 0.053], ["Ga", 0.4997, 0.8331, 0.0536], ["Ga", 0.5002, 0.3341, 0.0538], ["Ga", 0.6648, 0.6665, 0.0542], ["Ga", 0.8318, 0.9964, 0.0572], ["Ga", 0.6628, 0.1668, 0.0561], ["Ga", 0.8345, 0.5004, 0.0544], ["Ga", 0.0003, 0.8308, 0.0553], ["Ga", 0.0045, 0.3381, 0.0557], ["N", 0.0, 0.5, 0.0682], ["N", 0.1667, 0.8333, 0.0682], ["N", 0.0, 0.0, 0.0682], ["N", 0.1667, 0.3333, 0.0682], ["N", 0.3333, 0.6667, 0.0682], ["N", 0.3333, 0.1667, 0.0682], ["N", 0.5, 0.5, 0.0682], ["N", 0.6667, 0.8333, 0.0682], ["N", 0.5, 0.0, 0.0682], ["N", 0.6667, 0.3333, 0.0682], ["N", 0.8333, 0.6667, 0.0682], ["N", 0.8333, 0.1667, 0.0682], ["Ga", 0.0, 0.5, 0.1094], ["Ga", 0.1667, 0.8333, 0.1094], ["Ga", 0.0, 0.0, 0.1094], ["Ga", 0.1667, 0.3333, 0.1094], ["Ga", 0.3333, 0.6667, 0.1094], ["Ga", 0.3333, 0.1667, 0.1094], ["Ga", 0.5, 0.5, 0.1094], ["Ga", 0.6667, 0.8333, 0.1094], ["Ga", 0.5, 0.0, 0.1094], ["Ga", 0.6667, 0.3333, 0.1094], ["Ga", 0.8333, 0.6667, 0.1094], ["Ga", 0.8333, 0.1667, 0.1094], ["N", 0.1667, 0.6667, 0.1229], ["N", 0.3333, 1.0, 0.1229], ["N", 0.1667, 0.1667, 0.1229], ["N", 0.3333, 0.5, 0.1229], ["N", 0.5, 0.8333, 0.1229], ["N", 0.5, 0.3333, 0.1229], ["N", 0.6667, 0.6667, 0.1229], ["N", 0.8333, 1.0, 0.1229], ["N", 0.6667, 0.1667, 0.1229], ["N", 0.8333, 0.5, 0.1229], ["N", 0.0, 0.8333, 0.1229], ["N", 1.0, 0.3333, 0.1229], ["Ga", 0.1667, 0.6667, 0.1642], ["Ga", 0.3333, 1.0, 0.1642], ["Ga", 0.1667, 0.1667, 0.1642], ["Ga", 0.3333, 0.5, 0.1642], ["Ga", 0.5, 0.8333, 0.1642], ["Ga", 0.5, 0.3333, 0.1642], ["Ga", 0.6667, 0.6667, 0.1642], ["Ga", 0.8333, 1.0, 0.1642], ["Ga", 0.6667, 0.1667, 0.1642], ["Ga", 0.8333, 0.5, 0.1642], ["Ga", 0.0, 0.8333, 0.1642], ["Ga", 1.0, 0.3333, 0.1642], ["N", 0.0, 0.5, 0.1777], ["N", 0.1667, 0.8333, 0.1777], ["N", 0.0, 0.0, 0.1777], ["N", 0.1667, 0.3333, 0.1777], ["N", 0.3333, 0.6667, 0.1777], ["N", 0.3333, 0.1667, 0.1777], ["N", 0.5, 0.5, 0.1777], ["N", 0.6667, 0.8333, 0.1777], ["N", 0.5, 0.0, 0.1777], ["N", 0.6667, 0.3333, 0.1777], ["N", 0.8333, 0.6667, 0.1777], ["N", 0.8333, 0.1667, 0.1777], ["Ga", 0.0, 0.5, 0.2189], ["Ga", 0.1667, 0.8333, 0.2189], ["Ga", 0.0, 0.0, 0.2189], ["Ga", 0.1667, 0.3333, 0.2189], ["Ga", 0.3333, 0.6667, 0.2189], ["Ga", 0.3333, 0.1667, 0.2189], ["Ga", 0.5, 0.5, 0.2189], ["Ga", 0.6667, 0.8333, 0.2189], ["Ga", 0.5, 0.0, 0.2189], ["Ga", 0.6667, 0.3333, 0.2189], ["Ga", 0.8333, 0.6667, 0.2189], ["Ga", 0.8333, 0.1667, 0.2189], ["N", 0.1667, 0.6667, 0.2324], ["N", 0.3333, 1.0, 0.2324], ["N", 0.1667, 0.1667, 0.2324], ["N", 0.3333, 0.5, 0.2324], ["N", 0.5, 0.8333, 0.2324], ["N", 0.5, 0.3333, 0.2324], ["N", 0.6667, 0.6667, 0.2324], ["N", 0.8333, 1.0, 0.2324], ["N", 0.6667, 0.1667, 0.2324], ["N", 0.8333, 0.5, 0.2324], ["N", 0.0, 0.8333, 0.2324], ["N", 1.0, 0.3333, 0.2324], ["H", 0.3333, 1.0, 0.2539], ["H", 0.1667, 0.1667, 0.2539], ["H", 0.3333, 0.5, 0.2539], ["H", 0.5, 0.8333, 0.2539], ["H", 0.6667, 0.6667, 0.2539], ["H", 0.6667, 0.1667, 0.2539], ["H", 0.8333, 0.5, 0.2539], ["H", 0.0, 0.8333, 0.2539], ["H", 1.0, 0.3333, 0.2539], ["La", 0.2235, 0.7423, 0.6612], ["La", 0.6736, 0.8932, 0.8275], ["O", 0.472, 0.5798, 0.9044], ["O", 0.4911, 0.309, 0.83], ["O", 0.9746, 0.0997, 0.6753], ["O", 0.5121, 0.2918, 0.6786], ["La", 0.0579, 0.7859, 0.7279], ["O", 0.6349, 0.0645, 0.8499], ["O", 0.9172, 0.8538, 0.9159], ["O", 0.0119, 0.7813, 0.6773], ["Ga", 0.1207, 0.2913, 0.8701], ["O", 0.344, 0.1707, 0.629], ["O", 0.6605, 0.3349, 0.6295], ["La", 0.3403, 0.2965, 0.7093], ["O", 0.305, 0.2766, 0.9128], ["La", 0.8157, 0.2219, 0.9475], ["O", 0.0119, 0.5273, 0.6341], ["O", 0.905, 0.9231, 0.8224], ["O", 0.5087, 0.987, 0.7833], ["La", 0.518, 0.6594, 0.6601], ["La", 0.1372, 0.0126, 0.6607], ["O", 0.821, 0.3314, 0.6869], ["La", 0.9679, 0.3134, 0.8041], ["La", 0.8723, 0.0289, 0.7195], ["La", 0.3821, 0.6216, 0.8649], ["O", 0.8497, 0.6283, 0.8467], ["O", 0.6544, 0.6078, 0.689], ["La", 0.0526, 0.3591, 0.6644], ["O", 0.0616, 0.5585, 0.8188], ["O", 0.1482, 0.2628, 0.7919], ["O", 0.9601, 0.9683, 0.6279], ["O", 0.5021, 0.3047, 0.7439], ["O", 0.1892, 0.8755, 0.6284], ["La", 0.2595, 0.5989, 0.7275], ["O", 0.4459, 0.984, 0.6895], ["O", 0.2215, 0.028, 0.7096], ["O", 0.6409, 0.5622, 0.7844], ["O", 0.4898, 0.4995, 0.96], ["Ga", 0.2329, 0.8479, 0.8781], ["O", 0.8081, 0.6691, 0.9638], ["O", 0.7771, 0.3433, 0.786], ["O", 0.5338, 0.2339, 0.888], ["O", 0.3383, 0.6849, 0.9595], ["La", 0.5189, 0.3259, 0.9336], ["Ga", 0.8273, 0.9999, 0.6479], ["O", 0.3037, 0.0923, 0.7832], ["La", 0.3585, 0.8891, 0.9368], ["O", 0.8075, 0.2633, 0.9037], ["La", 0.8043, 0.3509, 0.737], ["La", 0.5883, 0.1846, 0.814], ["O", 0.1533, 0.4504, 0.8915], ["O", 0.8118, 0.0582, 0.7794], ["O", 0.6948, 0.9555, 0.6797], ["La", 0.4092, 0.3488, 0.7882], ["La", 0.2756, 0.4683, 0.9339], ["O", 0.2323, 0.923, 0.8436], ["La", 0.4042, 0.0558, 0.7409], ["Ga", 0.6782, 0.2073, 0.8754], ["O", 0.8859, 0.8538, 0.741], ["La", 0.8313, 0.5539, 0.6747], ["O", 0.296, 0.373, 0.8523], ["La", 0.6345, 0.1577, 0.6655], ["Ga", 0.1466, 0.3166, 0.7555], ["O", 0.7512, 0.3521, 0.8484], ["La", 0.679, 0.7242, 0.9303], ["La", 0.8574, 0.5908, 0.8008], ["O", 0.5956, 0.8333, 0.7372], ["O", 0.7245, 0.535, 0.9089], ["La", 0.9442, 0.6346, 0.9341], ["O", 0.5536, 0.0402, 0.9612], ["O", 0.5156, 0.4917, 0.6282], ["O", 0.4059, 0.7285, 0.6915], ["O", 0.6589, 0.0947, 0.7295], ["O", 0.7218, 0.9018, 0.9624], ["O", 0.331, 0.1421, 0.9611], ["La", 0.9754, 0.4914, 0.866], ["O", 0.0773, 0.1103, 0.8802], ["O", 0.3465, 0.6787, 0.6303], ["La", 0.9385, 0.8513, 0.8672], ["O", 0.0916, 0.5908, 0.6972], ["O", 0.2656, 0.7991, 0.7481], ["O", 0.0568, 0.708, 0.8887], ["O", 0.9766, 0.2796, 0.8492], ["La", 0.63, 0.4973, 0.8649], ["La", 0.6645, 0.6378, 0.7387], ["O", 0.1585, 0.3193, 0.6296], ["O", 0.0991, 0.1643, 0.7347], ["O", 0.2541, 0.9869, 0.9036], ["O", 0.835, 0.5677, 0.7269], ["O", 0.6771, 0.8403, 0.6294], ["O", 0.9916, 0.4661, 0.9601], ["O", 0.2619, 0.4343, 0.6896], ["O", 0.1435, 0.8253, 0.9603], ["O", 0.0975, 0.2544, 0.9616], ["O", 0.045, 0.7852, 0.7814], ["Ga", 0.5436, 0.902, 0.7045], ["O", 0.8132, 0.1495, 0.6314], ["La", 0.3147, 0.1698, 0.8663], ["La", 0.2609, 0.8036, 0.8019], ["La", 0.043, 0.0007, 0.7845], ["O", 0.3526, 0.7917, 0.8912], ["O", 0.0358, 0.3952, 0.7511], ["O", 0.4282, 0.7472, 0.8226], ["La", 0.1249, 0.0666, 0.9314], ["Ga", 0.643, 0.9849, 0.7619], ["Ga", 0.4956, 0.3294, 0.6424], ["O", 0.6994, 0.3351, 0.9624], ["O", 0.3359, 0.4475, 0.7486], ["O", 0.6688, 0.7464, 0.8618]]}, "definitions": "The barrier for holes is the channel's valence edge less the insulator's, and that for electrons is the insulator's conduction edge less the channel's. By our own rule, the glass's valence edge passes over one filled level for every 20 anions, which in oxides usually puts it 0.2 to 0.7 eV under the highest, and with nitrogen can put it further. Its conduction edge passes over up to as many empty levels that are spread over fewer than ten atoms.", "run_times": ["r²SCAN and HSE06 on the channel's crystal (4 atoms): 11 s on 16 vCPUs (Intel Xeon).", "melt, quench and vibrations of the glass with PET-MAD, 6 runs (100 atoms): 1,781 to 2,441 s each on 4 vCPUs (AMD EPYC).", "r²SCAN relaxation of the glass in the DFT code, 6 runs (100 atoms): 227 to 1,000 s each on 16 vCPUs (AMD EPYC, Intel Xeon).", "levels of the glass in the DFT code, once with HSE06 and twice with dielectric-dependent PBE0, 6 runs (100 atoms): 299 to 609 s each on 16 vCPUs (AMD EPYC).", "melt and quench of the insulator on the channel with PET-MAD, 10 runs (277 atoms): 697 to 1,964 s each on 16 vCPUs (AMD EPYC, Intel Xeon).", "r²SCAN relaxation of the stack in the DFT code, 10 runs (367 atoms): 498 to 1,715 s each on 16 vCPUs (AMD EPYC, Intel Xeon)."]}